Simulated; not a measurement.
{"material": "amorphous Zr₇₃Al₂₇", "nominal_atomic_percent": {"Al": 27.0, "Zr": 73.0}, "how_its_cells_were_made": "The learned potential PET-MAD-S 1.6 cooled 6 melts of about 100 atoms (starting temperature 2000 to 2500 K) at 22 to 81 K/ps, with its pressure corrected to DFT's, to 45% of their starting temperature, and then to 300 K in a few ps. VASP, in r²SCAN at one k-point, without spin, then relaxed each glass's atoms and volume at 0 K. So fast a quench leaves more disorder than a real glass has, and the composition may really crystallise or unmix.", "cell": "Number 2 of 6. One cell's values scatter about the glass's.", "atoms_in_the_cell": {"Al": 28, "Zr": 75}, "structure": {"method": "A learned potential's quench, relaxed in r²SCAN by VASP.", "cubic_cell_side_angstrom": 13.005, "positions_angstrom": {"Al": [[8.75, 12.93, 9.31], [0.38, 6.73, 2.67], [9.52, 5.39, 11.81], [0.63, 12.18, 7.7], [9.84, 10.36, 11.59], [7.71, 5.17, 7.22], [5.47, 3.85, 7.95], [9.56, 5.8, 9.16], [0.67, 11.09, 1.15], [4.02, 7.64, 0.98], [10.85, 7.16, 2.98], [7.45, 11.01, 10.42], [1.52, 6.95, 0.23], [1.45, 7.66, 7.44], [8.12, 11.15, 6.22], [11.97, 10.39, 6.53], [12.96, 2.03, 10.37], [0.0, 12.74, 5.26], [12.55, 10.65, 11.77], [8.03, 12.9, 2.05], [5.38, 0.01, 3.41], [6.46, 8.39, 1.45], [2.77, 12.24, 0.12], [4.17, 8.16, 6.67], [8.62, 7.76, 7.75], [9.81, 9.56, 2.58], [12.94, 3.28, 1.66], [1.7, 3.64, 9.29]], "Zr": [[7.84, 3.02, 12.65], [10.03, 2.03, 2.29], [4.73, 3.75, 0.47], [11.26, 7.86, 10.96], [2.28, 9.46, 12.08], [12.05, 4.64, 4.04], [1.51, 12.28, 10.4], [5.43, 0.66, 0.5], [4.69, 10.64, 1.51], [2.47, 1.86, 1.35], [2.85, 0.33, 6.0], [8.0, 0.74, 4.83], [8.29, 3.86, 4.71], [5.3, 5.24, 5.43], [12.71, 7.75, 5.22], [2.32, 6.24, 4.99], [4.12, 2.83, 3.54], [10.51, 0.02, 7.16], [3.86, 1.48, 8.61], [12.03, 4.72, 10.06], [1.41, 4.07, 12.2], [7.25, 10.36, 3.53], [9.2, 7.84, 0.46], [7.81, 2.19, 7.61], [2.45, 4.93, 2.2], [9.75, 9.02, 5.4], [1.13, 2.44, 4.24], [8.23, 8.08, 10.55], [6.31, 12.57, 7.8], [10.21, 12.04, 4.14], [4.78, 11.69, 11.2], [6.75, 6.09, 12.65], [0.37, 9.78, 9.12], [3.34, 8.64, 9.37], [1.02, 6.84, 10.32], [8.06, 7.08, 3.36], [7.44, 10.77, 0.24], [10.01, 6.12, 5.64], [10.37, 3.68, 7.4], [11.52, 7.53, 8.03], [3.52, 11.38, 8.31], [6.95, 2.69, 2.48], [6.46, 9.65, 8.14], [2.02, 9.02, 2.63], [4.37, 3.79, 10.59], [10.94, 1.96, 5.09], [5.63, 5.6, 2.49], [6.39, 1.28, 10.51], [5.95, 6.79, 8.82], [4.67, 8.37, 3.75], [4.88, 10.96, 5.48], [12.6, 0.47, 2.56], [8.9, 0.32, 12.27], [11.09, 2.83, 12.51], [9.3, 4.88, 1.82], [12.5, 10.31, 3.59], [2.47, 12.12, 3.25], [9.84, 2.44, 9.97], [2.87, 3.52, 6.4], [3.33, 5.69, 8.17], [2.93, 1.49, 11.45], [1.85, 10.08, 5.82], [12.22, 8.7, 0.87], [9.78, 10.21, 8.64], [0.09, 0.54, 12.74], [5.52, 8.93, 11.6], [0.15, 1.95, 7.43], [3.87, 6.47, 11.43], [11.97, 5.7, 0.33], [6.86, 7.86, 5.65], [10.71, 11.68, 0.96], [5.51, 1.83, 5.78], [7.3, 4.39, 10.1], [0.17, 5.04, 6.98], [11.51, 12.6, 10.01]]}}, "density": {"method": "The volume that VASP's r²SCAN gave after the learned potential's quench.", "known_error": "Against 31 measured amorphous metals it was 3% high on average, and its root-mean-square error in a change was 9%.", "g_per_cm3": 5.74}, "resistivity": {"method": "Calculated by the Kubo–Greenwood formula, in r²SCAN without spin, by our plane-wave PAW DFT code, at 500 eV on a shifted 3×3×3 mesh. The formula's delta function is broadened to a half-width of 0.1 eV at 1/e of its height. The conductivity is averaged over the axes. The structure is VASP's relaxed one, with no thermal motion, so the temperature enters only by the Fermi function. Spin–orbit coupling, localisation beyond the cell, and a real sample's impurities, voids and surfaces are left out.", "known_error": "It narrowly missed our bar on 93 measured amorphous metals with under 40% of Mn, Fe and Co. It was about 10% low on average, and the root-mean-square error of the logarithm was 26% (32% among films), against 53% for one constant. By a split made afterwards, the 71 that are based on transition metals give 21% against 28%, with 83% of clearly different pairs in the right order, where our bar is 85%. All ten that measure over 300 µΩ cm came out at 0.4 to 0.7 of that. Only one of the 93 held nitrogen, and none was a boride or phosphide of an early transition metal.", "at_300_k_microohm_cm": 176.0, "at_other_broadenings_microohm_cm": {"0.05 eV": 175.0, "0.2 eV": 173.0, "0.4 eV": 164.0}, "notes_on_the_results": {"cautions": ["Among the checked alloys that were calculated at 100 to 200 µΩ cm, one constant did as well as this method (22%), so a small difference from another such alloy may not be real."]}}, "density_of_states": {"method": "Our sums over the same levels, in r²SCAN without spin, by our plane-wave PAW DFT code, each broadened by exp(−x²/s²) with s = 0.15 eV, and counting both spins.", "known_error": "It wasn't checked against measurements. A measured Sommerfeld coefficient is larger than the bare one, by the electrons' coupling to vibrations and spins.", "at_the_fermi_level_per_ev_and_atom": 0.92}, "run_times": ["r²SCAN ground state and Kubo–Greenwood sums in our DFT code (103 atoms): 287 s on 16 vCPUs (AMD EPYC)."]}